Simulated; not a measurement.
{"formula": "Nd3GaO6", "space_group": "Cmc2_1", "property": "Bader charges", "method": {"name": "r²SCAN, with Bader's analysis of the density", "program": "our DFT code", "known_error": "In our tests on ten compounds of lanthanides with 4f in the core, our DFT code's charge on the lanthanide was 0.03 to 0.08 e higher than VASP's, and no other element's differed by more."}, "notes": ["A Bader charge is not an oxidation state: in a salt it's usually smaller, and in an alloy it also counts how the atoms share the space.", "Our own script averages the atoms' charges, and gives any maximum of the density on a bond between two like atoms of a non-metal or metalloid to those atoms.", "The remaining notes are on the crystal's structure and ground state.", "Nd is calculated as trivalent, with its 4f electrons held in the core, so their moment and levels are left out. Its PAW file is pslibrary's, regenerated with an added f projector that was set by agreement with VASP.", "The gap in r²SCAN is usually too narrow, but the 4f levels that are left out, above all Pr's and Tb's, can really lie inside a wide gap, and make the real one narrower still."], "values": {"mean_charges_e": {"Nd": 2.2, "Ga": 1.84, "O": -1.41}, "mean_basin_volumes_Å3": {"Nd": 16.7, "Ga": 9.5, "O": 15.0}}, "structure": {"cell": {"a": 9.224, "b": 11.56, "c": 5.605}, "sites": [["Nd", "4a", 0, 0.1041, 0], ["Nd", "8b", 0.1927, 0.3938, 0.0438], ["Ga", "4a", 0, 0.3081, 0.5778], ["O", "4a", 0, 0.285, 0.2524], ["O", "4a", 0, 0.4577, 0.7074], ["O", "8b", 0.1537, 0.2398, 0.7441], ["O", "8b", 0.1594, 0.0131, 0.2738]], "relaxed_in": "r²SCAN", "starting_structure": "a measured one from the Crystallography Open Database"}, "ground_state": {"method": "r²SCAN", "program": "our DFT code", "energy_above_hull_meV_per_atom": 0, "magnetic_order_without_4f_moments": "none"}, "run_times": {"this_property": ["Our DFT code, r²SCAN single point with Bader charges (20 atoms, 120 k-points): 45 s on 4 vCPUs (AMD EPYC)."]}}